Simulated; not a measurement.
{"formula": "Na4Al3Si3O12(BH4)", "space_group": "P-43n", "property": "elastic stiffness", "method": {"name": "r²SCAN, from the stresses under strains of about 1% with the atoms relaxed, at 0 K", "program": "dft", "known_error": "In our tests of r²SCAN on semiconductors and insulators without moments, the bulk modulus was typically 6% from the measured one (167 crystals), and the shear modulus 4%, mostly too high (57)."}, "notes": ["The constants are the independent ones, in Voigt's notation.", "The first three moduli are a polycrystal's, as Hill's means of Reuss's and Voigt's bounds, and they give the sound speeds and the Debye temperature. The hydrostatic bulk modulus is a single crystal's, in the limit of zero pressure. The minimum conductivity is Cahill's estimate of what vibrations alone would carry in the same solid fully disordered, at high temperature, and isn't the crystal's.", "An elastically stable crystal can still have unstable vibrations.", "The remaining notes are on the crystal's structure and ground state.", "The gap in r²SCAN is typically 20 to 30% too narrow, by our tests."], "values": {"bulk_modulus_GPa": 56.1, "shear_modulus_GPa": 31.2, "young_modulus_GPa": 79.0, "poisson_ratio": 0.27, "elastically_stable": true, "elastic_constants_GPa": {"C11": 88.5, "C12": 39.8, "C44": 36.9}, "density_g_per_cm3": 2.22, "hydrostatic_bulk_modulus_GPa": 56.1, "bulk_modulus_bounds_GPa": [56.1, 56.1], "shear_modulus_bounds_GPa": [30.6, 31.9], "universal_anisotropy_index": 0.21, "bulk_over_shear_modulus": 1.8, "young_moduli_along_x_y_z_GPa": [63.8, 63.8, 63.8], "linear_compressibilities_along_x_y_z_per_TPa": [5.95, 5.95, 5.95], "longitudinal_sound_speed_km_per_s": 6.63, "transverse_sound_speed_km_per_s": 3.75, "mean_sound_speed_km_per_s": 4.17, "debye_temperature_K": 530, "minimum_lattice_thermal_conductivity_W_per_m_K": 1.4}, "structure": {"cell": {"a": 8.85}, "sites": [["Na", "8e", 0.1753, 0.1753, 0.1753], ["Al", "6c", 0.25, 0.5, 0], ["H", "8e", 0.4201, 0.4201, 0.4201], ["Si", "6d", 0.25, 0, 0.5], ["B", "2a", 0, 0, 0], ["O", "24i", 0.0656, 0.3618, 0.6486]], "relaxed_in": "r²SCAN", "starting_structure": "a calculated one from the Materials Project"}, "ground_state": {"method": "r²SCAN", "program": "dft", "energy_above_hull_meV_per_atom": 0, "magnetic_order": "none"}, "run_times": {"this_property": ["r²SCAN relaxation in a fixed cell for the elastic constants, 3 runs (54 atoms, 32 k-points): from 8 s (1 step) to 32 s (6 steps) on 16 vCPUs (AMD EPYC), summing to 69 s."]}}